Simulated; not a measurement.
{"formula": "MoF5", "space_group": "C2/c", "property": "magnetic ground state among collinear orders", "method": {"name": "r²SCAN+U+rVV10 (U = 2.7 eV on Mo)", "program": "dft", "known_error": "On oxides and halides with a U in our tests, it told rightly whether a magnet has a net moment or is an antiferromagnet in 158 of 184, missed measured ordered moments by 0.3 μB on average, and gave an order to 10 of 11 that really have none. Its competing phases and elements may have used any of our builds. Put on one zero, their energies agreed within 0.13 meV per atom in nine of ten, but about one magnetic run in fifty ended in another state."}, "notes": ["The moments are spins alone, and a site's is that within a sphere whose radius is about 0.4 of its atom's shortest bond. That holds only a third to three quarters of a 4d or 5d ion's spin.", "A U can give moments to a compound with one d electron that really has none, as it does the metal SrVO₃, and VO₂, whose ions really pair."], "caution": "Some of these results are doubtful; see the notes after them.", "structure": {"cell": {"a": 9.556, "b": 4.802, "c": 7.48, "beta": 113.54}, "sites": [["Mo", "4a", 0, 0, 0], ["F", "4e", 0, 0.1569, 0.25], ["F", "8f", 0.0955, 0.3145, 0.9587], ["F", "8f", 0.1918, 0.1419, 0.6371]], "relaxed_in": "r²SCAN+U+rVV10 (U = 2.7 eV on Mo)", "starting_structure": "a calculated one from the Materials Project"}, "values": {"magnetic_order": "ferromagnetic", "kind_of_order_is_decided_in_this_method": false, "net_moment_μB_per_formula_unit": 1.0, "magnetisation_T": 0.15, "site_moments_μB": {"Mo": 0.51}, "list_of_orders": [{"order": "spins opposed in none of the Mo–Mo pairs at 3.74 Å, all at 4.80 Å, half at 5.32 Å and half at 5.35 Å", "energy_meV_per_magnetic_atom": 0.0}, {"order": "parallel spins", "energy_meV_per_magnetic_atom": 0}, {"order": "spins opposed in none of the Mo–Mo pairs at 3.74 Å, none at 4.80 Å, all at 5.32 Å and all at 5.35 Å", "energy_meV_per_magnetic_atom": 0.1}, {"order": "spins opposed in half of the Mo–Mo pairs at 3.74 Å, all at 4.80 Å, half at 5.32 Å and half at 5.35 Å", "energy_meV_per_magnetic_atom": 0.6}, {"order": "spins opposed in all of the Mo–Mo pairs at 3.74 Å, all at 4.80 Å, half at 5.32 Å and half at 5.35 Å", "energy_meV_per_magnetic_atom": 1.4}]}, "ground_state": {"method": "r²SCAN+U+rVV10", "program": "dft", "energy_above_hull_meV_per_atom": 53}, "notes_on_the_results": {"notes": ["By their coarse meshes of k-points, the list's energies can be several meV off.", "The crystal's relaxation moved far from the starting structure.", "The crystal lies 53 meV per atom above another structure of this formula, one from the Materials Project in space group C2/m.", "The magnetic order is undecided, since the lowest states are too close to rank with confidence. One of them has opposed spins and no net moment, and the values are for another.", "This is the lowest state found from 16 collinear starts. The list's distances and energies, per Mo, are from rougher runs with fewer k-points, on the structure relaxed from parallel spins. With the full k-points, and relaxed only where that promised a gain, the best other state lies within 0.1 meV per Mo of it. In the rougher runs, an opposed order at +1.5 meV per Mo has a gap in r²SCAN+U+rVV10 that is 0.24 eV wider than parallel spins'. The list leaves out further states, from +0.6 up.", "The electrons with a U may settle in several states, and this is the lowest that a search found in this cell. A run that starts from free atoms' orbitals, with high parallel spins, ends instead in another insulating state. That lies 3 meV per atom above the lowest state that a search of the orbitals finds, with both on a starting guess that a learned potential had relaxed and DFT hadn't.", "The gap in r²SCAN+U+rVV10 may be too narrow, but a U on Mo or W can also open a gap in a crystal that is really a metal."]}}